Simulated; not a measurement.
{"material": "amorphous InGaZnO₄", "defect": "Si in place of Ga", "method": "These results are calculated by density functional theory, in the hybrid HSE06 unless a key names another functional. The film is modelled by 6 periodic cells, with no surface, which were chosen from 8 for a low energy and a wide gap. First the learned potential PET-MAD-S 1.6 quenched them from the melt at about 60 K/ps, with springs to keep hot anions from pairing. r²SCAN then aged each by keeping whichever of over 100 local disturbances lowered it, and r²SCAN+rVV10 relaxed it to zero stress. Plain r²SCAN then relaxed its atoms once more. Each site is a random Ga atom of a cell. The film only relaxes about the defect, and isn't melted or annealed with it, so an impurity that was there during growth may be bonded otherwise. Our plane-wave PAW DFT code relaxed each charge at fixed volume and spin, first in r²SCAN (500 eV) from distorted starts and from the neighbouring charges' structures, and then in HSE06 (450 eV) from the best of those, at the k-point (¼, ¼, ¼), with Γ too for the band edges. Spin–orbit coupling and zero-point motion are left out. Charged cells have Kumagai and Oba's correction, and vertical levels that of Gake et al., both in our own code, with the film's dielectric constants from perturbation theory in r²SCAN, at Γ in one to three of its cells.", "known_error": "In our tests, mostly on vacancies, H and main-group guests in oxides and nitrides, a site's thermodynamic level in HSE06 moved by 0.05 eV in VASP at the same structures (root mean square), by 0.2 in a cell four times as large, and by 0.2 with 60% more starts, which moved a mean of six sites by 0.1. Most hardly moved, and a few by 1 eV or more. Those starts moved HSE06's vertical levels by 0.4 eV, and formation energies in both HSE06 and r²SCAN by 0.2, apart from two sites in Si₃N₄. Where we compared them, HSE06's gaps of such cells lay from about 1.5 eV under measured ones (SiO₂ and AlN) to about 1 over (Nb₂O₅), so whether a level near an edge is in a real film's gap isn't settled.", "check_against_measurements": "In HSE06, eleven vertical levels in amorphous oxides were 0.9 eV from measured absorption, photoemission and detrapping energies (root mean square), which misses our bar of 0.6, though an absorption also has the attraction that these leave out. The error in a change was 1.2 eV, against 2.1 for predicting none. HSE06's thermodynamic levels in two silicate glasses failed against redox potentials in melts: under 80% of pairs were in order, and changes were worse than predicting none. A melt compensates each charge and these cells don't, and the errors follow the defect's charge, by about 1 eV for each unit.", "definitions": "A level is the Fermi level at which two relaxed charges are equal in energy, whatever barrier lies between them. A vertical level keeps the atoms of its first charge, and has no attraction between electron and hole. Each method's edges are its own highest filled and lowest empty levels of the same cell with nothing added. They can be tail states, and they and the film's own traps can lie on the miscoordinated atoms that a fast quench leaves. U is the level at which a charge gains an electron less that at which it loses one. It is given only at sites where every carrier is on or beside the defect, and the spin on the Si changes in both steps with no bond between anions made or broken, so its mean needn't be the difference of the mean levels. A carrier counts as spread if under about half of it lies in a sphere of 15 atoms' volume. So small a cell can't hold a shallow, hydrogen-like state. A state with no unpaired electron is spin-restricted. Each method has its own state of each charge, which is the lowest that it found, except that one with a spread carrier has to be 0.7 eV lower to count, and one with a carrier trapped elsewhere 0.5 eV. Charges that weren't tried can be lower, as the film itself can trap further carriers. A bond is any contact within 0.45 Å of the covalent radii's sum that no third atom bridges at over 80°. Formation energies have the Fermi level at the method's own valence edge, and exchange atoms with Si and α-Ga. They leave out what the glass itself gained, where undoing the defect shows a gain. If the Si held all the change, its formal valence would be the charge plus 3. An atom's spin or share is that in its Voronoi cell.", "charges_tried": ["+1", "0", "−1"], "site": "6 of 6", "place_angstrom": [4.9, 6.99, 5.09], "bonds_of_the_Ga_that_was_there_in_r2scan": "O at 1.83, O at 1.84, O at 1.85, O at 1.85 Å", "the_host_cells_atoms_by_number_of_bonds_in_r2scan": {"Ga": {"4": 10, "5": 4, "6": 1}, "In": {"5": 8, "6": 7}, "O": {"3": 29, "4": 31}, "Zn": {"3": 1, "4": 10, "5": 4}}, "structure_before_relaxing_made_from_the_r2scan_host": {"lattice_angstrom": [[10.852, 0.009, 0.116], [0.005, 11.096, 0.023], [0.115, 0.02, 10.898]], "positions_angstrom": {"Ga1": [1.98, 8.16, 0.97], "Ga2": [5.51, 4.21, 3.62], "Ga3": [10.78, 1.68, 2.45], "Ga4": [3.16, 4.22, 8.77], "Ga5": [2.85, 0.72, 4.8], "Ga6": [7.01, 8.14, 6.9], "Ga7": [9.15, 3.21, 10.74], "Ga8": [-0.01, 5.17, 2.72], "Ga9": [3.76, 7.09, 9.47], "Ga10": [5.55, 5.18, 7.57], "Ga11": [4.86, 7.73, 2.02], "Ga12": [1.64, 10.48, 9.37], "Ga13": [3.97, 1.52, 7.95], "Ga14": [0.06, 2.41, 5.04], "In15": [0.74, 5.44, 10.12], "In16": [9.33, 0.13, 10.84], "In17": [3.83, 9.48, 6.91], "In18": [6.89, 8.58, 10.39], "In19": [1.81, 6.89, 6.87], "In20": [9.7, 8.4, 8.48], "In21": [9.42, 7.43, 0.89], "In22": [0.25, 2.29, 8.01], "In23": [10.63, 9.72, 3.07], "In24": [7.03, 9.74, 2.78], "In25": [8.84, 0.07, 5.67], "In26": [7.78, 1.88, 2.81], "In27": [2.65, 11.22, 1.82], "In28": [6.36, 1.34, 10.68], "In29": [6.59, 5.05, 0.94], "O30": [7.24, 0.03, 4.24], "O31": [2.4, 2.44, 8.46], "O32": [6.36, 2.83, 1.26], "O33": [9.89, 6.07, 4.13], "O34": [5.69, 9.21, 1.35], "O35": [6.45, 10.56, 9.72], "O36": [4.61, 5.48, 9.2], "O37": [4.25, 0.77, 0.54], "O38": [7.52, 0.29, 1.38], "O39": [4.84, 8.38, 10.06], "O40": [3.23, 7.75, 5.34], "O41": [2.32, 6.85, 10.66], "O42": [8.4, 1.73, 9.76], "O43": [2.53, 4.11, 10.57], "O44": [-0.14, 0.96, 6.41], "O45": [4.26, 1.05, 6.19], "O46": [8.71, 8.5, 2.8], "O47": [10.74, 3.49, 9.83], "O48": [7.59, 7.55, 8.59], "O49": [2.96, 8.03, 8.11], "O50": [9.97, 6.67, 9.68], "O51": [7.92, 4.44, 10.33], "O52": [2.38, 10.36, 5.8], "O53": [7.41, 1.24, 6.77], "O54": [4.79, 6.08, 1.21], "O55": [9.07, 9.21, 10.45], "O56": [1.63, 5.49, 5.31], "O57": [1.62, 2.02, 1.53], "O58": [10.26, 9.62, 5.09], "O59": [10.41, 0.04, 1.59], "O60": [4.02, 0.57, 3.37], "O61": [1.85, 5.41, 2.53], "O62": [0.33, 8.14, 1.71], "O63": [2.05, 2.44, 4.96], "O64": [2.31, 9.88, 11.06], "O65": [9.35, 2.55, 1.52], "O66": [4.03, 3.65, 2.54], "O67": [5.84, 9.59, 6.77], "O68": [3.09, 8.12, 2.42], "O69": [3.36, 10.88, 8.65], "O70": [6.24, 2.58, 4.07], "O71": [5.53, 6.85, 6.8], "O72": [7.85, 7.39, 5.49], "O73": [10.42, 3.55, 6.54], "O74": [10.58, 7.14, 6.85], "O75": [5.79, 7.75, 3.66], "O76": [4.19, 3.95, 7.16], "O77": [1.3, 11.23, 3.43], "O78": [8.48, 9.68, 7.24], "O79": [10.24, 5.44, 1.14], "O80": [9.61, 1.44, 4.08], "O81": [7.25, 4.56, 7.67], "O82": [7.41, 6.98, 0.69], "O83": [0.5, 0.83, 9.68], "O84": [4.46, 5.23, 4.71], "O85": [0.61, 9.52, 8.22], "O86": [7.01, 5.08, 3.0], "O87": [1.76, 5.32, 8.25], "O88": [5.48, 2.07, 8.86], "O89": [0.21, 3.41, 3.37], "Zn90": [6.93, 10.81, 7.91], "Zn91": [4.45, 10.25, 10.31], "Zn92": [3.23, 5.01, 1.14], "Zn93": [7.74, 6.73, 3.68], "Zn94": [10.51, 5.32, 5.87], "Zn95": [1.59, 2.38, 10.54], "Zn96": [7.19, 2.69, 8.01], "Zn97": [9.67, 7.8, 5.23], "Zn98": [2.2, 3.36, 3.05], "Zn99": [2.99, 4.13, 5.66], "Zn100": [5.96, 1.13, 5.34], "Zn101": [0.63, 10.22, 6.4], "Zn102": [4.82, 1.91, 2.2], "Zn103": [8.26, 5.74, 8.96], "Zn104": [2.43, 6.71, 3.83], "Si105": [4.9, 6.99, 5.09]}}, "gap_in_hse06_ev": 2.77, "gap_in_r2scan_ev": 1.54, "levels": [{"charges": "+1/0", "above_valence_edge_in_hse06_ev": null, "below_conduction_edge_in_hse06_ev": null, "notes_on_hse06": ["Here there is no value, as a carrier is spread over the cell at charge 0."]}, {"charges": "0/−1", "above_valence_edge_in_hse06_ev": null, "below_conduction_edge_in_hse06_ev": null, "notes_on_hse06": ["Here there is no value, as a carrier is spread over the cell at charge 0 and −1."]}], "states_in_hse06": [{"charge": "+1", "unpaired_electrons": 0, "lowest_of_the_charges_tried_at_fermi_levels": "throughout the gap", "formation_energy_in_r2scan_ev": -4.62, "correction_included_in_hse06_ev": 0.08, "bonds_of_the_added_Si": "O at 1.62, O at 1.62, O at 1.63, O at 1.65 Å", "unpaired_electrons_tried_in_either_method": [0], "starts": {"HSE06": 1, "r²SCAN": 6}, "largest_force_ev_per_angstrom": 0.027, "relaxed_positions_of_atoms_that_moved_over_0.15_angstrom": {"In17": [3.87, 9.64, 6.94], "In24": [7.17, 9.81, 2.73], "O34": [5.78, 9.08, 1.5], "O40": [3.37, 7.55, 5.28], "O49": [3.09, 8.03, 7.98], "O52": [2.38, 10.22, 5.71], "O71": [5.56, 6.76, 6.55], "O75": [5.61, 7.47, 3.86], "Si105": [4.8, 6.81, 5.1]}}, {"charge": "0", "unpaired_electrons": 1, "carriers": "some spread over the cell", "bonds_of_the_added_Si": "O at 1.62, O at 1.62, O at 1.63, O at 1.65 Å", "atoms_with_most_spin": [{"atom": "In22", "spin": 0.03, "from_the_added_atom_angstrom": 7.0, "bonds": "O at 2.11, O at 2.12, O at 2.12, O at 2.21, O at 2.23 Å"}], "unpaired_electrons_tried_in_either_method": [1], "starts": {"HSE06": 2, "r²SCAN": 11}, "largest_force_ev_per_angstrom": 0.009, "relaxed_positions_of_atoms_that_moved_over_0.15_angstrom": {"In17": [3.86, 9.63, 6.94], "In24": [7.18, 9.82, 2.72], "O34": [5.77, 9.1, 1.5], "O40": [3.37, 7.56, 5.29], "O49": [3.1, 8.02, 7.99], "O52": [2.38, 10.22, 5.7], "O71": [5.56, 6.76, 6.54], "O75": [5.61, 7.48, 3.86], "Si105": [4.8, 6.81, 5.1]}}, {"charge": "−1", "unpaired_electrons": 0, "carriers": "some spread over the cell", "bonds_of_the_added_Si": "O at 1.62, O at 1.62, O at 1.63, O at 1.64 Å", "other_minima": [{"uncorrected_energy_over_this_in_hse06_ev": 0.64, "unpaired_electrons": 2}], "unpaired_electrons_tried_in_either_method": [0, 2], "starts": {"HSE06": 2, "r²SCAN": 20}, "largest_force_ev_per_angstrom": 0.024, "relaxed_positions_of_atoms_that_moved_over_0.15_angstrom": {"In24": [7.2, 9.82, 2.71], "O34": [5.77, 9.11, 1.5], "O40": [3.38, 7.58, 5.3], "O49": [3.1, 8.01, 8.0], "O52": [2.39, 10.23, 5.7], "O71": [5.56, 6.75, 6.54], "O75": [5.61, 7.49, 3.87], "Si105": [4.79, 6.82, 5.1]}}]}